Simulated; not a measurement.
{"formula": "NaHfCl14", "space_group": "P1", "property": "effective masses", "method": {"name": "r²SCAN+rVV10 without spin–orbit coupling or phonons, as the bare bands' conductivity masses, averaged over each edge's carriers at 300 K", "program": "The DFT code and BoltzTraP2 26.3.1"}, "notes": ["A carrier's mass is the harmonic mean over directions.", "The distance to the next band is the least at one k-point, among the states within 0.1 eV of the edge.", "A density-of-states mass is that of one band with both spins which would hold as many carriers.", "The moments are held in their order, which a real crystal may have lost at 300 K. Another order, even of nearly the same energy, can halve or double a heavy mass.", "Values are capped at 50 mₑ. A heavier mass is only rough, and the interpolation's noise can make it far too light.", "Coordinates of k are in the reciprocal axes of the conventional cell.", "The remaining notes are on the crystal's structure and ground state.", "Where the moments lie on non-metals, the gap in r²SCAN+rVV10 can be far narrower than a hybrid functional's.", "r²SCAN+rVV10 can choose the wrong magnetic order, or give one to a crystal that really has none."], "caution": "Some of these results are doubtful; see the notes after them.", "structure": {"cell": {"a": 7.361, "b": 7.176, "c": 9.618, "alpha": 82.59, "beta": 72.91, "gamma": 71.65}, "sites": [["Na", "1a", 0, 0, 0], ["Hf", "1a", 0.464, 0.0139, 0.0647], ["Cl", "1a", 0.1246, 0.1383, 0.7029], ["Cl", "1a", 0.0433, 0.6605, 0.6977], ["Cl", "1a", 0.1287, 0.2656, 0.1236], ["Cl", "1a", 0.2143, 0.6289, 0.8328], ["Cl", "1a", 0.2853, 0.7592, 0.1229], ["Cl", "1a", 0.3462, 0.0793, 0.332], ["Cl", "1a", 0.4268, 0.5342, 0.3566], ["Cl", "1a", 0.4725, 0.0087, 0.8148], ["Cl", "1a", 0.5146, 0.355, 0.5192], ["Cl", "1a", 0.6354, 0.2616, 0.0139], ["Cl", "1a", 0.7082, 0.9417, 0.4369], ["Cl", "1a", 0.8449, 0.6544, 0.4555], ["Cl", "1a", 0.7563, 0.7617, 0.0879], ["Cl", "1a", 0.8941, 0.2343, 0.6124]], "relaxed_in": "r²SCAN+rVV10", "starting_structure": "a calculated one from the Alexandria database"}, "values": {"electron_mass_mₑ": "over 50", "electron_masses_by_direction_mₑ": {"at 7° from c": 39, "at 14° from the normal to the ac plane": "over 50", "at 5° from the normal to the bc plane": "over 50"}, "electron_density_of_states_mass_mₑ": 11, "effective_density_of_conduction_states_at_300_K_per_cm3": 8.9e+20, "conduction_bottom_at": "zone-boundary point k = (0, 0.5, 0.5)", "distance_to_the_next_conduction_band_of_its_spin_eV": 2.2, "distance_to_the_conduction_bottom_of_the_other_spin_eV": 2.2, "hole_mass_mₑ": 18, "hole_masses_by_direction_mₑ": {"at 6° from c": 11, "at 13° from [1−10]": 21, "at 24° from [110]": 35}, "hole_density_of_states_mass_mₑ": 9.8, "effective_density_of_valence_states_at_300_K_per_cm3": 7.7e+20, "valence_top_at": "zone-boundary point k = (0.5, 0, 0)", "distance_to_the_next_valence_band_of_its_spin_eV": 0.01, "distance_to_the_valence_top_of_the_other_spin_eV": 0.02}, "ground_state": {"method": "r²SCAN+rVV10", "program": "dft", "energy_above_hull_meV_per_atom": 88, "magnetic_order": "ferromagnetic", "kind_of_order_is_decided_in_this_method": false}, "notes_on_the_results": {"notes": ["Electrons, whose edge lies at the zone-boundary point k = (0, 0.5, 0.5): 38.7 mₑ at 7° from c, 82 at 14° from the normal to the ac plane and 280 at 5° from the normal to the bc plane, with a harmonic mean of 72. Their density-of-states mass, that of one band with both spins which would hold as many carriers as all their valleys do, is 10.8 mₑ. At the edge's own wavevector, the next band of its spin lies 2.30 eV higher. Among the states within 0.1 eV of the edge, that vertical distance falls to about 2.20 eV. The other spin's edge lies about 2.20 eV higher.", "The gap of these bands, 0.53 eV, is well under HSE06's, 1.28, so their edges may be other states than the real ones, or have other shapes.", "The remaining notes are on the crystal's structure and ground state.", "The crystal's relaxation moved far from the starting structure.", "The magnetic order is undecided, since the lowest states are too close to rank with confidence."], "on_the_method": {"known_error": "We have no test on magnets or on bands as narrow as its electrons' and holes', whose masses depend strongly on the functional, and whose real carriers often hop as small polarons."}}, "run_times": {"this_property": ["r²SCAN+rVV10 single point with band energies, 4 runs (16 atoms, 100 k-points, spin-polarised): from 1.7 min (bands at 320 k-points) to 3.1 min (bands at 296 k-points) on 16 vCPUs (Intel Xeon), summing to 8.8 min.", "BoltzTraP2, band interpolation and Boltzmann transport (16 atoms, 14 bands, 318 irreducible k-points): 4 s on 4 vCPUs (Intel Xeon).", "Together these used 2.3 vCPU-hours."]}}